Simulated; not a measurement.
{"material": "amorphous Si₈₁Y₁₃La₆ oxide", "nominal_atomic_percent": {"La": 2.07, "O": 65.58, "Si": 27.88, "Y": 4.48}, "how_its_cells_were_made": "The learned potential PET-MAD-S 1.6 cooled 6 melts of about 99 atoms (starting temperature 3800 to 4300 K) at 84 to 96 K/ps, with its pressure corrected to DFT's, to 45% of their starting temperature, and then to 300 K in a few ps. VASP, in r²SCAN+rVV10 without spin, then relaxed each glass's atoms and volume at 0 K. Springs kept the hot anions from pairing. So fast a quench leaves more disorder than a real glass has, and the composition may really crystallise or unmix.", "cell": "Number 2 of 6. One cell's values scatter about the glass's.", "atoms_in_the_cell": {"La": 2, "O": 65, "Si": 28, "Y": 4}, "structure": {"method": "A learned potential's quench, last relaxed in r²SCAN+rVV10 by our DFT code.", "cubic_cell_side_angstrom": 11.363, "positions_angstrom": {"La": [[7.61, 5.1, 2.26], [1.87, 0.1, 0.01]], "O": [[2.29, 5.85, 1.78], [0.57, 10.91, 1.83], [10.13, 4.39, 4.55], [3.63, 4.14, 8.75], [4.04, 10.78, 2.81], [7.72, 5.81, 6.76], [6.75, 1.4, 8.32], [0.88, 5.73, 3.89], [6.59, 11.23, 2.17], [1.03, 11.32, 6.3], [9.03, 3.33, 1.34], [8.62, 8.09, 0.37], [5.19, 2.9, 10.31], [0.72, 4.38, 9.8], [10.09, 8.4, 9.49], [4.0, 10.97, 5.52], [3.46, 6.2, 4.08], [9.11, 0.5, 9.45], [8.24, 6.56, 9.58], [11.0, 2.21, 8.84], [11.25, 2.43, 0.11], [9.44, 3.67, 6.9], [7.04, 10.34, 9.47], [0.08, 4.04, 2.22], [7.07, 1.15, 10.96], [3.75, 4.12, 6.14], [5.25, 9.94, 7.54], [0.6, 4.39, 6.54], [6.9, 7.48, 3.02], [2.68, 10.03, 7.79], [0.34, 8.96, 7.39], [5.29, 8.46, 9.76], [6.24, 2.71, 1.49], [0.34, 11.08, 8.87], [7.82, 8.07, 5.38], [3.16, 9.73, 10.89], [7.71, 4.15, 8.81], [7.31, 5.03, 0.09], [4.04, 7.39, 0.45], [5.69, 4.45, 4.16], [0.38, 6.6, 8.56], [10.41, 1.58, 2.44], [7.71, 2.67, 3.94], [4.61, 0.79, 0.58], [3.88, 0.93, 7.76], [5.42, 9.54, 0.82], [1.83, 6.55, 10.68], [9.69, 6.03, 2.64], [7.16, 8.22, 7.88], [9.66, 7.45, 7.08], [3.38, 8.73, 4.41], [10.0, 0.46, 6.97], [5.05, 2.32, 4.94], [9.21, 10.74, 2.24], [5.89, 9.55, 4.21], [3.76, 4.83, 11.36], [11.14, 2.18, 5.41], [6.87, 3.44, 6.38], [5.35, 7.27, 5.36], [2.94, 7.08, 6.54], [10.7, 11.18, 4.33], [2.99, 3.85, 3.54], [5.66, 5.47, 9.56], [1.98, 1.99, 10.14], [10.5, 6.29, 10.91]], "Si": [[7.26, 5.31, 9.91], [5.76, 1.98, 0.17], [3.72, 7.34, 5.2], [10.83, 5.15, 3.3], [7.47, 0.56, 9.45], [4.42, 8.78, 11.08], [6.47, 8.03, 4.49], [0.61, 2.77, 10.03], [8.06, 7.4, 6.83], [0.46, 5.94, 10.07], [10.67, 11.32, 2.69], [9.31, 7.37, 10.51], [4.19, 3.78, 4.65], [4.31, 10.04, 4.26], [4.54, 4.39, 10.03], [1.13, 10.35, 7.59], [6.49, 3.13, 4.81], [6.18, 9.24, 8.65], [11.03, 0.61, 5.7], [10.56, 2.92, 1.49], [3.96, 10.84, 7.16], [5.12, 10.97, 1.61], [10.4, 0.74, 8.53], [10.72, 3.68, 5.88], [10.79, 7.89, 8.12], [8.01, 4.29, 7.23], [2.34, 5.37, 3.3], [2.98, 6.19, 0.4]], "Y": [[8.03, 1.5, 2.15], [5.03, 2.6, 7.68], [2.29, 5.24, 7.37], [7.67, 9.22, 1.84]]}}, "density": {"method": "The volume that VASP's r²SCAN+rVV10 gave after the learned potential's quench.", "known_error": "It was 4% from the measured density (root mean square) in 45 oxide glasses and dense films.", "g_per_cm3": 2.78}, "thermal_conductivity": {"method": "Calculated by the harmonic theory of Allen and Feldman, in r²SCAN+rVV10 without spin, by our plane-wave PAW DFT code. That relaxed the cell's atoms again at its volume, to 0.003 eV/Å, and found its force constants by perturbation theory, at 500 eV and Γ. They were interpolated to 4×4×4 wavevectors, with the long-ranged forces of the Born charges. A mode's diffusivity sums its couplings to the others by the heat flux, and we gave that sum's delta function a Gaussian's standard deviation of 1.4 meV, which is four spacings of the lower half of the modes. The modes have Bose–Einstein statistics, and the structure is frozen at every temperature. Anharmonicity, the long free paths of sound waves, any electrons' heat and a film's interfaces are left out.", "known_error": "It usually reads low, and it failed its check on films. For about 55 bulk oxide glasses at room temperature, it gave a median 0.8 of the measured value, and 0.65 to 1.1 for eight in ten. About a quarter of those were measured as diffusivities, which we multiplied by our own heat capacities. For 19 oxide and nitride films the median was 0.8 too, but that range was 0.5 to 1.6, and it predicted the changes between one laboratory's films no better than assuming none. In–Zn and In–Ga–Zn oxides read 0.45 to 0.75, and no oxide of Hf or Zr could be checked. Other temperatures are nearly unchecked, and the cold values can be much lower still, as Si₃N₄'s was at 100 K.", "at_300_k_w_per_m_k": 0.732, "along_x_y_and_z_at_300_k_w_per_m_k": [0.762, 0.689, 0.746], "by_temperature_w_per_m_k": {"100 K": 0.39, "150 K": 0.523, "200 K": 0.615, "250 K": 0.681, "300 K": 0.732, "400 K": 0.804, "500 K": 0.85, "600 K": 0.881}}, "dielectric_response": {"method": "Perturbation theory in r²SCAN+rVV10 by our DFT code, on a shifted 2×2×2 mesh, with the ions' part from the harmonic modes at Γ. One soft mode can dominate that part in a cell.", "known_error": "These weren't themselves checked against measurements. In 356 oxide cells both constants were a median 2% above those of a method in VASP, whose static constant erred by about 25% against measured oxides. That one was 1.6 to 1.8 times too high for five of nine films with much La or Zr, and only 0.4 to 0.6 of the four highest measured constants, those of Nb₂O₅, SrTa₂O₆, LaLuO₃ and a bismuth borate.", "electronic_dielectric_constant": 2.41, "static_dielectric_constant": 6.02, "mean_born_charges_e": {"La": 3.78, "O": -1.72, "Si": 3.22, "Y": 3.5}}, "run_times": ["r²SCAN+rVV10 relaxation, perturbation theory with a field and Allen–Feldman sums in our DFT code (99 atoms): 481 s on 16 vCPUs (AMD EPYC)."]}